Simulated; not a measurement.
{"material": "amorphous SiO₂/largely crystalline HfO₂ with an oxide layer of 75% Li and 25% W", "family": "dipole layers between amorphous silica and largely crystalline hafnia", "design": {"dopant": "Li", "codopant": "W", "share": 25}, "added_cations_1e14_per_cm2": {"Li": 5.44, "W": 1.81}, "method": "Learned potentials made this structure. NEP89 quenched the two films, and PET-MAD relaxed them, and then, with every mass set to 25 u, melted the middle of the stack at 5000 K, held it at 3200 K for 4.5 ps, cooled it to 1400 K in 9 ps and then to 100 K, and relaxed it. r²SCAN at 500 eV (PAW, Γ point, dipole correction) then relaxed it for up to 12 steps, towards 0.12 eV/Å. Atoms tagged 0 stayed where the potentials put them, and those tagged 2 moved as one body. The undoped stacks' and crystalline oxides' values were calculated beforehand in the DFT code, with the same PAW files. A threshold shift is the vacuum step of a blank, which is the same stack with a layer of HfO₂, less this stack's.", "check_against_measurements": "This method missed its check: for six elements, differences between mean shifts were 0.32 V off, where 0.25 was allowed and predicting no change gives 0.44. That supports a large change's direction, and not its size. The other quantities are unchecked. No measured shift was compared for Li. No measured shift was compared for W.", "limits": "There is no silicon channel, gate metal or fixed charge, and the layer was put at the interface by hand. The potentials have no explicit long-range electrostatics. PET-MAD's energies favour large dipoles more than r²SCAN's do, so it probably exaggerates differences between layers. The slab's free faces can set its gap. The melt's height is fixed by an assumed volume for each oxide, which the added thickness mostly repeats.", "note": "This is one small glass. Its step scatters from glass to glass by 0.6 to 1.2 V, depending on the layer, so only the mean of many is a prediction. A state's shares are as the DFT code divides it among the atoms, and another division would give other shares.", "zero_of_the_shifts": "The blank only adds HfO₂ to HfO₂, which should shift nothing, yet its vacuum step lies 0.26 ± 0.05 V from that of the stack with no layer, for an unknown cause. So the zero of these shifts is unsure by about that much, and those from the blank were mostly more negative than the measured ones.", "threshold_shift_of_all_cells_V": {"mean": -0.741, "standard_error": 0.079, "cells": 127, "mean_from_the_stack_with_no_layer": -0.474}, "r2SCAN": {"vacuum_step_hafnia_less_silica_eV": -0.933, "slab_gap_eV": 3.103, "highest_filled_state_shares": {"O": 0.92, "Si": 0.06, "Hf": 0.0, "W": 0.0, "Li": 0.02}, "lowest_empty_state_shares": {"O": 0.4, "Si": 0.0, "Hf": 0.07, "W": 0.52, "Li": 0.02}, "threshold_shift_V": -0.694, "largest_force_left_eV_per_angstrom": 0.086, "dopants": {"Li": {"effective_coordination_number": 3.42, "oxygen_bond_angstrom": 1.977, "share_of_its_oxygens_on_Si": 0.61, "share_of_its_oxygens_on_Hf": 0.48}, "W": {"effective_coordination_number": 3.97, "oxygen_bond_angstrom": 1.807, "share_of_its_oxygens_on_Si": 0.0, "share_of_its_oxygens_on_Hf": 0.62}}, "Si_O_Si_bridges": 43, "oxygens_on_one_Si": 11, "O_O_bonds": 0}, "structure_from_the_learned_potentials": {"cell_angstrom": [10.5, 10.5, 28.0], "elements": "O O O Si O Si Si Si O O O O O O Si O Si Si O O O O O O Si O Si O O Si Si Si O Si O O O Si Si O O O O O O O O Si O O O Si O Si O O O O O O Si O Si O Si O Si O Si O Si O O O O O O O Hf O O O O O O Hf Hf Hf O Hf O Hf O O Hf O O O O O O O O O O Hf O O Hf O O O O Hf O Hf Hf O O O O Hf O Hf O O Hf O O O Hf Hf O O Hf Hf Hf Hf O Hf Hf O O Hf O W Li Li O O O O Li W O Li Li O O O Li", "tags": "10100011111111100111100011000101010111110011101110101110000000100111000011211211212212221111122212121121122211221111222221211221111121222221222111111111111111111", "positions_angstrom": [[7.09, 9.374, 11.831], [4.009, 0.845, 5.678], [0.694, 1.652, 12.658], [4.506, 9.771, 5.793], [3.148, 3.468, 6.145], [2.521, 4.906, 6.742], [2.225, 4.379, 9.278], [9.568, 3.054, 9.288], [5.261, 2.441, 10.562], [9.971, 5.997, 10.536], [6.449, 3.811, 12.259], [9.475, 10.287, 12.186], [0.757, 3.485, 9.347], [9.06, 7.669, 12.295], [5.1, 3.875, 11.339], [4.399, 2.02, 8.038], [7.486, 9.611, 5.984], [4.011, 1.901, 9.633], [4.616, 10.094, 12.34], [3.112, 0.709, 10.076], [6.191, 9.432, 17.173], [7.993, 0.663, 5.843], [10.472, 0.589, 6.228], [8.596, 8.468, 5.57], [5.534, 9.314, 11.307], [7.385, 6.55, 10.599], [9.773, 7.464, 6.126], [3.448, 8.718, 5.082], [9.188, 4.302, 8.255], [1.08, 1.897, 14.28], [3.411, 1.947, 6.741], [8.694, 6.264, 11.472], [0.634, 7.739, 5.236], [9.777, 1.366, 11.989], [2.069, 1.305, 7.399], [2.49, 1.122, 14.369], [1.262, 6.307, 12.502], [8.62, 9.078, 11.57], [0.961, 6.529, 10.929], [8.437, 3.576, 10.416], [2.666, 6.396, 6.034], [0.243, 10.16, 8.623], [9.002, 8.956, 9.956], [3.1, 3.265, 9.98], [8.652, 2.339, 12.714], [9.349, 5.873, 6.053], [5.743, 9.822, 9.747], [2.287, 7.564, 15.656], [0.931, 8.007, 10.168], [8.902, 1.745, 8.121], [2.069, 5.681, 10.174], [9.834, 4.478, 6.767], [5.118, 7.726, 11.233], [8.003, 3.654, 11.964], [9.909, 1.645, 10.392], [1.863, 9.152, 6.922], [10.144, 7.732, 7.703], [6.03, 9.548, 5.212], [9.42, 3.087, 5.962], [0.948, 4.583, 6.916], [9.185, 1.55, 6.521], [3.348, 5.159, 8.099], [5.797, 6.671, 10.193], [7.209, 9.273, 7.547], [2.166, 7.961, 5.808], [5.209, 5.183, 10.334], [10.382, 8.602, 9.08], [8.607, 5.071, 12.569], [1.078, 0.036, 7.283], [4.611, 9.432, 7.391], [5.838, 8.989, 8.345], [5.655, 7.423, 8.734], [0.219, 6.118, 17.452], [6.468, 4.32, 15.256], [1.831, 4.381, 22.866], [5.992, 4.36, 19.302], [5.733, 8.73, 14.55], [4.27, 0.872, 22.916], [9.92, 1.009, 17.416], [3.769, 4.105, 15.366], [1.866, 2.635, 20.909], [8.491, 2.649, 17.119], [1.83, 0.881, 22.862], [7.082, 7.876, 22.867], [0.681, 0.906, 19.228], [5.707, 4.375, 21.393], [0.459, 4.378, 21.39], [8.376, 6.124, 22.49], [8.444, 4.288, 19.218], [7.205, 2.621, 18.796], [6.047, 7.814, 19.259], [1.811, 6.084, 18.68], [5.568, 2.701, 17.337], [4.272, 4.374, 22.917], [5.707, 0.874, 21.394], [9.52, 0.877, 22.918], [0.665, 7.665, 15.394], [1.868, 9.626, 20.908], [8.463, 0.863, 18.94], [9.523, 4.376, 22.916], [2.694, 7.173, 17.196], [1.014, 7.939, 19.281], [9.839, 2.629, 21.1], [1.265, 3.531, 14.289], [0.539, 2.794, 17.391], [8.374, 9.624, 22.492], [9.844, 9.629, 21.103], [4.591, 2.624, 21.103], [7.468, 9.502, 18.817], [0.61, 4.438, 19.308], [7.117, 6.127, 20.907], [9.842, 6.127, 21.097], [3.745, 9.416, 18.243], [2.553, 4.863, 13.639], [8.575, 7.825, 18.641], [9.648, 4.362, 17.699], [8.373, 2.626, 22.493], [4.592, 9.623, 21.1], [7.118, 9.621, 20.909], [7.082, 4.378, 22.863], [1.832, 7.875, 22.86], [3.939, 10.285, 14.228], [1.868, 6.123, 20.904], [9.803, 7.994, 16.946], [8.207, 5.684, 17.066], [4.592, 6.124, 21.1], [0.456, 0.88, 21.393], [5.923, 0.841, 19.188], [2.964, 1.3, 18.058], [5.465, 5.903, 17.201], [1.886, 9.727, 18.779], [1.969, 2.844, 18.782], [9.524, 7.874, 22.913], [10.377, 1.377, 15.247], [0.459, 7.875, 21.388], [5.71, 7.873, 21.393], [3.123, 6.123, 22.489], [3.122, 2.626, 22.491], [4.272, 7.873, 22.917], [7.078, 6.038, 18.762], [3.124, 9.623, 22.491], [7.116, 2.624, 20.91], [7.079, 0.875, 22.863], [4.713, 0.541, 17.56], [2.899, 6.448, 14.676], [7.105, 9.331, 15.48], [8.998, 0.336, 9.255], [0.108, 7.372, 13.654], [0.543, 9.658, 17.28], [5.016, 0.635, 15.6], [8.281, 7.888, 15.392], [3.896, 4.178, 12.391], [8.535, 1.89, 14.798], [5.178, 4.271, 16.413], [7.67, 0.216, 14.603], [1.609, 1.678, 10.498], [7.503, 5.976, 15.394], [2.964, 8.964, 15.253], [3.027, 4.452, 18.317], [8.615, 9.835, 16.958], [4.623, 7.79, 17.791]]}, "structure_after_r2SCAN": {"cell_angstrom": [10.5, 10.5, 28.0], "elements": "O O O Si O Si Si Si O O O O O O Si O Si Si O O O O O O Si O Si O O Si Si Si O Si O O O Si Si O O O O O O O O Si O O O Si O Si O O O O O O Si O Si O Si O Si O Si O Si O O O O O O O Hf O O O O O O Hf Hf Hf O Hf O Hf O O Hf O O O O O O O O O O Hf O O Hf O O O O Hf O Hf Hf O O O O Hf O Hf O O Hf O O O Hf Hf O O Hf Hf Hf Hf O Hf Hf O O Hf O W Li Li O O O O Li W O Li Li O O O Li", "tags": "10100011111111100111100011000101010111110011101110101110000000100111000011211211212212221111122212121121122211221111222221211221111121222221222111111111111111111", "positions_angstrom": [[7.24, 9.524, 11.795], [4.009, 0.845, 5.678], [0.876, 1.833, 12.535], [4.506, 9.771, 5.793], [3.148, 3.468, 6.145], [2.521, 4.906, 6.742], [2.262, 4.403, 9.304], [9.608, 3.078, 9.291], [5.323, 2.484, 10.531], [10.087, 6.049, 10.567], [6.554, 3.776, 12.269], [9.664, 10.364, 12.177], [0.791, 3.545, 9.35], [9.164, 7.755, 12.293], [5.233, 3.913, 11.321], [4.399, 2.02, 8.038], [7.486, 9.611, 5.984], [4.049, 1.927, 9.64], [4.787, 10.251, 12.243], [3.164, 0.734, 10.101], [6.678, 9.909, 17.0], [7.993, 0.663, 5.843], [10.472, 0.589, 6.228], [8.596, 8.468, 5.57], [5.688, 9.381, 11.284], [7.511, 6.624, 10.553], [9.773, 7.464, 6.126], [3.448, 8.718, 5.082], [9.188, 4.302, 8.255], [1.362, 2.237, 14.097], [3.411, 1.947, 6.741], [8.796, 6.353, 11.466], [0.634, 7.739, 5.236], [9.92, 1.461, 11.975], [2.069, 1.305, 7.399], [2.818, 1.562, 14.166], [1.418, 6.523, 12.497], [8.761, 9.171, 11.572], [1.078, 6.61, 10.93], [8.5, 3.637, 10.416], [2.666, 6.396, 6.034], [0.243, 10.16, 8.623], [9.074, 8.974, 9.964], [3.137, 3.283, 9.99], [8.856, 2.475, 12.717], [9.349, 5.873, 6.053], [5.818, 9.85, 9.717], [2.748, 7.967, 15.407], [1.032, 8.043, 10.099], [8.902, 1.745, 8.121], [2.161, 5.694, 10.223], [9.834, 4.478, 6.767], [5.296, 7.785, 11.269], [8.114, 3.727, 11.966], [9.955, 1.687, 10.365], [1.863, 9.152, 6.922], [10.144, 7.732, 7.703], [6.03, 9.548, 5.212], [9.42, 3.087, 5.962], [0.948, 4.583, 6.916], [9.185, 1.55, 6.521], [3.348, 5.159, 8.099], [5.912, 6.718, 10.196], [7.209, 9.273, 7.547], [2.166, 7.961, 5.808], [5.357, 5.219, 10.328], [10.421, 8.608, 9.064], [8.652, 5.168, 12.56], [1.078, 0.036, 7.283], [4.611, 9.432, 7.391], [5.838, 8.989, 8.345], [5.655, 7.423, 8.734], [0.7, 6.558, 17.272], [6.632, 4.787, 15.251], [2.414, 4.837, 22.656], [6.523, 4.81, 19.076], [6.151, 9.097, 14.466], [4.852, 1.328, 22.706], [10.418, 1.42, 17.235], [3.983, 4.583, 15.374], [2.449, 3.09, 20.699], [8.934, 3.085, 16.884], [2.412, 1.337, 22.652], [7.665, 8.332, 22.657], [1.214, 1.368, 19.033], [6.29, 4.831, 21.183], [1.042, 4.834, 21.18], [8.958, 6.58, 22.28], [8.982, 4.726, 19.002], [7.698, 3.068, 18.575], [6.592, 8.294, 19.065], [2.321, 6.534, 18.454], [5.928, 3.131, 17.24], [4.855, 4.83, 22.707], [6.29, 1.329, 21.184], [10.103, 1.333, 22.708], [1.118, 8.059, 15.197], [2.451, 10.082, 20.698], [8.992, 1.323, 18.744], [10.106, 4.832, 22.706], [3.18, 7.54, 16.93], [1.578, 8.37, 19.075], [10.421, 3.085, 20.89], [1.468, 3.871, 14.107], [1.021, 3.218, 17.18], [8.956, 10.08, 22.282], [10.426, 10.085, 20.893], [5.173, 3.08, 20.893], [7.988, 9.956, 18.62], [1.173, 4.876, 19.083], [7.7, 6.582, 20.697], [10.424, 6.582, 20.887], [4.257, 9.841, 18.057], [2.857, 5.182, 13.605], [9.089, 8.254, 18.437], [10.134, 4.799, 17.471], [8.955, 3.082, 22.283], [5.175, 10.079, 20.89], [7.701, 10.076, 20.699], [7.665, 4.834, 22.653], [2.414, 8.331, 22.65], [4.278, 10.742, 14.096], [2.451, 6.579, 20.694], [10.286, 8.438, 16.734], [8.673, 6.109, 16.845], [5.175, 6.58, 20.89], [1.039, 1.336, 21.183], [6.467, 1.277, 18.991], [3.429, 1.699, 17.837], [5.884, 6.426, 17.128], [2.414, 10.185, 18.571], [2.466, 3.266, 18.559], [10.106, 8.33, 22.703], [10.721, 1.7, 15.119], [1.042, 8.331, 21.178], [6.293, 8.329, 21.183], [3.706, 6.579, 22.279], [3.705, 3.081, 22.282], [4.855, 8.329, 22.707], [7.595, 6.515, 18.546], [3.706, 10.078, 22.281], [7.698, 3.08, 20.7], [7.662, 1.331, 22.653], [5.209, 0.996, 17.373], [3.355, 6.92, 14.354], [7.554, 9.728, 15.314], [9.01, 0.361, 9.27], [0.317, 7.668, 13.576], [1.032, 10.085, 17.103], [5.408, 1.096, 15.418], [8.758, 8.307, 15.2], [4.034, 4.278, 12.355], [8.842, 2.324, 14.849], [5.39, 4.762, 16.467], [8.044, 0.632, 14.438], [1.723, 1.774, 10.579], [7.751, 6.387, 15.271], [3.355, 9.425, 15.129], [3.595, 4.856, 18.06], [9.098, 10.255, 16.765], [5.142, 8.256, 17.564]]}, "run_times": ["melt and quench of 2 cells with the learned potential PET-MAD, 64 runs (161 atoms): 2,930 to 5,419 s each on 4 vCPUs (AMD EPYC, Intel Xeon).", "r²SCAN relaxation, 127 runs (161 atoms): 95 to 744 s each on 16 vCPUs (AMD EPYC, Intel Xeon).", "HSE06 single point, 4 runs (161 atoms): 447 to 603 s each on 16 vCPUs (AMD EPYC, Intel Xeon)."]}